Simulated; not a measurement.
{"formula": "CrAsSe3", "space_group": "Pnma", "property": "lattice thermal conductivity", "of": {"temperature_K": 600}, "method": {"name": "the phonons' Boltzmann equation with three-phonon, four-phonon and isotope scattering but none by spins, and wave-like tunnelling between branches, on forces from r²SCAN+rVV10", "program": "The DFT code, phono3py 4.13 and FourPhonon 1.3, with our own scripts for the force constants", "known_error": "In our test of r²SCAN+rVV10 near 300 K on 14 crystals of layers or chains, and none of molecules, it was typically a factor of 1.4 from the measured value, and mostly too high. None of those was a metal or a magnet, or held hydrogen."}, "notes": ["The crystal is taken as perfectly ordered, and any mixing of its elements on one kind of site, as in a solid solution, would usually lower the conductivity, and greatly if their masses differ widely.", "The conductivity is a mean over directions, for the perfect lattice as it is at 0 K, whether or not that survives to this temperature.", "The force constants were fitted to the forces in 70 randomly displaced supercells, with Born charges found by perturbation theory with PBEsol+U, on the crystal as relaxed in that, with a U of 2.8 eV on Cr.", "Across weak bonds the value is the least sure: in three layered crystals, other random supercells moved it by 11 to 24%, and the ratio of the best direction to the worst by up to 37%.", "The forces are those of the ferromagnetic state that was calculated, at 0 K. Heat that the spins carry is left out, and so is their scattering of phonons. That scattering would lower the lattice's part, above all where the spins are disordered. In our test at 300 K, MnF₂, MnO and MnTe, and NiO and Fe₂O₃ with a U, came out at 0.7 to 1.4 times their measured conductivities, but Cr₂O₃ at 3.4 times.", "The strongest bonds set the cubic forces' share, which says little of a loosely held atom.", "The carriers' medians are weighted by the heat that each mode carries, and that of the free path needn't be the product of the other two. These medians follow whichever modes still carry the heat, so more scattering can raise them.", "The carriers' speed along a direction is only its part that way, and the figures that name no direction are of the mean.", "Branches are counted from the lowest at each wavevector.", "The phonons' mesh has 375 wavevectors, and a listed mode's share of the heat is that of all its equivalent wavevectors together. The modes nearest Γ also stand for the longer waves that the mesh misses, so their shares, and those of the lowest frequencies, depend on the mesh.", "Tunnelling between branches is in the conductivity, and is left out of the shares of the heat and of the medians.", "An element's sites are numbered in the order in which the structure lists them.", "The heat capacity and the diffusivity too are the vibrations' alone.", "Wavevectors q are in the reciprocal axes of the conventional cell.", "The remaining notes are on the crystal's structure and ground state.", "Without a U, the gap in r²SCAN+rVV10 of a compound with moments on an open d shell can be several times too narrow.", "r²SCAN+rVV10 can choose the wrong magnetic order, or give one to a crystal that really has none."], "values": {"conductivity_W_per_m_K": 1.5, "conductivity_by_axis_W_per_m_K": {"a": 0.78, "b": 3.3, "c": 0.48}, "isotopically_pure_conductivity_W_per_m_K": 1.5, "conductivity_in_100_nm_grains_W_per_m_K": 1.3, "conductivity_by_axis_within_one_100_nm_grain_W_per_m_K": {"a": 0.64, "b": 3.0, "c": 0.35}, "frequency_below_which_heat_is_carried_in_100_nm_grains_cm-1": {"50%": 64, "90%": 126}, "percent_of_heat_by_the_lowest_three_branches_in_100_nm_grains": 31, "lattice_thermal_diffusivity_mm2_per_s": 0.85, "isochoric_heat_capacity_MJ_per_m3_K": 1.81, "heat_carriers": {"median_free_path_nm": 7.0, "median_speed_km_per_s": 1.7, "median_lifetime_ps": 4.0, "percent_of_heat_capacity_that_carries_half_the_heat": 3.0}, "heat_carriers_along_the_best_direction": {"median_speed_km_per_s": 1.5, "median_lifetime_ps": 3.5, "percent_of_heat_capacity_that_carries_half_the_heat": 3.6}, "heat_carriers_along_the_worst_direction": {"median_speed_km_per_s": 1.3, "median_lifetime_ps": 15, "percent_of_heat_capacity_that_carries_half_the_heat": 0.09}, "frequency_below_which_heat_is_carried_cm-1": {"50%": 57, "90%": 120}, "percent_of_heat_by_frequency_cm-1": {"0 to 20": 15, "20 to 40": 26, "40 to 60": 12, "60 to 80": 15, "80 to 100": 15, "100 to 120": 9, "120 to 140": 5, "140 to 160": 2, "over 160": 3}, "percent_of_heat_by_branch": {"1": 14, "2": 12, "3": 13, "4": 4, "5": 8, "6": 5, "7 to 60": 45}, "modes_that_carry_the_most_heat": [{"branch": 3, "at": "q = (0, 1/15, 0)", "equivalent_wavevectors": 2, "frequency_cm-1": 27, "speed_km_per_s": 4.3, "lifetime_ps": 22, "percent_of_heat": 2.9}, {"branch": 3, "at": "q = (0, 1/15, 1/5)", "equivalent_wavevectors": 4, "frequency_cm-1": 30, "speed_km_per_s": 4.0, "lifetime_ps": 15, "percent_of_heat": 2.7}, {"branch": 1, "at": "q = (0, 0, 1/5)", "equivalent_wavevectors": 2, "frequency_cm-1": 9, "speed_km_per_s": 1.8, "lifetime_ps": 110, "percent_of_heat": 2.0}, {"branch": 5, "at": "q = (1/5, 1/15, 1/5)", "equivalent_wavevectors": 8, "frequency_cm-1": 40, "speed_km_per_s": 3.6, "lifetime_ps": 6.7, "percent_of_heat": 1.9}, {"branch": 3, "at": "q = (1/5, 0, 0)", "equivalent_wavevectors": 2, "frequency_cm-1": 22, "speed_km_per_s": 2.9, "lifetime_ps": 24, "percent_of_heat": 1.7}, {"branch": 1, "at": "q = (1/5, 1/15, 1/5)", "equivalent_wavevectors": 8, "frequency_cm-1": 19, "speed_km_per_s": 1.9, "lifetime_ps": 18, "percent_of_heat": 1.5}, {"branch": 1, "at": "q = (0, 1/15, 0)", "equivalent_wavevectors": 2, "frequency_cm-1": 12, "speed_km_per_s": 2.0, "lifetime_ps": 53, "percent_of_heat": 1.5}, {"branch": 1, "at": "q = (1/5, 1/15, 0)", "equivalent_wavevectors": 4, "frequency_cm-1": 18, "speed_km_per_s": 1.9, "lifetime_ps": 24, "percent_of_heat": 1.1}], "heat_capacity_weighted_anharmonic_linewidth_percent_of_frequency": 2.9, "cubic_forces_at_classical_thermal_displacements_percent_of_harmonic": 24, "four_phonon_percent_of_heat_carrying_phonons_scattering": 15, "tunnelling_percent_of_conductivity": 9}, "structure": {"cell": {"a": 9.336, "b": 3.676, "c": 13.117}, "sites": [["Cr", "4c", 0.1547, 0.25, 0.0419], ["As", "4c", 0.0491, 0.25, 0.6464], ["Se", "4c", -0.0019, 0.25, 0.8883], ["Se", "4c", 0.1705, 0.25, 0.4797], ["Se", "4c", 0.293, 0.25, 0.2089]], "relaxed_in": "r²SCAN+rVV10", "starting_structure": "a calculated one from the Alexandria database"}, "ground_state": {"method": "r²SCAN+rVV10", "program": "dft", "energy_above_hull_meV_per_atom": 0, "magnetic_order": "ferromagnetic"}, "notes_on_the_results": {"notes": ["The conductivity would be 21% higher without four-phonon scattering, and 7% lower in the relaxation-time approximation.", "Our own correction for the longest sound waves, which phono3py's mesh samples poorly, gives 9% of the conductivity.", "The grains' walls are taken to scatter every phonon. The conductivity in grains includes 0.14 W/(m K) of tunnelling, which was calculated again with the walls' scattering added to the modes' widths. The values by axis within one grain include tunnelling.", "Tunnelling isn't calculated again for the mean values without four-phonon scattering and with one isotope of each element, but is held at 0.13 W/(m K).", "By the fitted force constants, the lowest optical mode at Γ is 33 cm⁻¹, moving the atoms mostly along a, with 63% of its kinetic energy on Se (30% on Se3 and 18% on Se1), 25% on As and 13% on Cr; and the lowest mode of the waves that double the cell, at q = (0, 0, 1/2), is 22 cm⁻¹, moving the atoms mostly along a, with 64% of its kinetic energy on Se (22% on Se3 and 22% on Se1), 21% on As and 14% on Cr. Under 40 cm⁻¹ the fit can be off by tens of cm⁻¹, and can hide a weak instability. A mode can be low because its atoms are heavy, so these shares needn't show which atom is held most loosely.", "A separate calculation of its harmonic spectrum, by frozen waves, found no imaginary mode at its own wavevectors."]}, "run_times": {"this_property": ["Drawing of randomly displaced supercells: 1 s on 4 vCPUs (AMD EPYC).", "r²SCAN+rVV10 single point, 74 runs (spin-polarised): from 46 s (80 atoms, 2×2×2 k-mesh) to 8.4 min (100 atoms, 12 k-points) on 16 vCPUs, summing to 2.4 h.", "PBEsol+U single point, 8 runs (20 atoms, spin-polarised): from 21 s (12 k-points, light settings) to 59 s (20 k-points) on 4 vCPUs (Intel Xeon), summing to 5.0 min.", "PBEsol+U single point (20 atoms, 96 k-points, spin-polarised): 29 s on 16 vCPUs (Intel Xeon).", "PBEsol+U search for the lowest filling of the orbitals, 2 runs (20 atoms, 6 k-points, spin-polarised, light settings): 23 to 24 s each on 4 vCPUs (Intel Xeon).", "PBEsol+U relaxation, 2 runs (20 atoms, spin-polarised): 28 s (84 k-points, 2 steps) and 40 s (48 k-points, 9 steps) on 16 vCPUs (Intel Xeon).", "PBEsol+U single point with band energies, 2 runs (20 atoms, 84 k-points, spin-polarised): 37 s (bands at 17 k-points) and 57 s (bands at 74 k-points) on 16 vCPUs (Intel Xeon).", "PBEsol+U DFPT permittivity and Born charges with their ground state (20 atoms, 84 k-points, 240-point k-mesh for the density and further k-points of its own for the field's response, spin-polarised): 5.0 min on 32 vCPUs (Intel Xeon).", "phono3py and FourPhonon, phonon Boltzmann transport with three-phonon scattering and randomly sampled four-phonon processes, after a fit of force constants to given forces (20 atoms, 375 three-phonon q-points): 3.7 min on 16 vCPUs (AMD EPYC).", "Together these used 43 vCPU-hours."]}}